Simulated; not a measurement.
{"formula": "C8H20N2O2Sn", "space_group": "Aea2", "property": "refractive index and optical absorption", "method": {"name": "r²SCAN+rVV10 by independent particles, moved to HSE06's gap, without excitons, local fields, phonons or spin–orbit coupling", "program": "dft", "known_error": "In our tests on three crystals of molecules or rare-gas atoms the refractive index was 6 to 9% too high, partly because their relaxed cells are denser than the measured ones."}, "notes": ["The onsets rest on HSE06's gap, which is too narrow in such crystals, and leave out excitons, which lower a real edge and so take back much of that error, or reverse it. In our two tests, that gap lay 0.3 and 0.4 eV above the measured edge of absorption.", "Coordinates of k are in the reciprocal axes of the conventional cell.", "The remaining notes are on the crystal's structure and ground state.", "In a crystal of molecules, the gap in r²SCAN+rVV10 was typically 35 to 45% narrower than by G₀W₀ in our tests."], "structure": {"cell": {"a": 11.47, "b": 10.006, "c": 9.951}, "sites": [["N", "8b", 0.0893, 0.2112, 0], ["H", "8b", 0.0298, 0.1476, 0.4261], ["H", "8b", 0.0619, 0.212, 0.5881], ["H", "8b", 0.0527, 0.4073, 0.0672], ["H", "8b", 0.0751, 0.1665, 0.2025], ["H", "8b", 0.1327, 0.2807, 0.8073], ["H", "8b", 0.208, 0.2488, 0.1581], ["H", "8b", 0.2345, 0.0057, 0.2142], ["H", "8b", 0.2341, 0.3281, 0.936], ["H", "8b", 0.2305, 0.1618, 0.8749], ["H", "8b", 0.2209, 0.0429, 0.5494], ["Sn", "4a", 0, 0, 0.9262], ["C", "8b", 0.0079, 0.3216, 0.022], ["C", "8b", 0.1446, 0.1722, 0.1276], ["C", "8b", 0.1768, 0.2484, 0.899], ["C", "8b", 0.2013, 0.0352, 0.1145], ["O", "8b", 0.123, 0.4396, 0.5672]], "relaxed_in": "r²SCAN+rVV10", "starting_structure": "a measured one from the Crystallography Open Database"}, "values": {"refractive_index_at_long_wavelengths": 1.66, "electronic_permittivity": 2.77, "refractive_index_at_589_nm": 1.69, "refractive_index_at_589_nm_by_polarisation": {"along a": 1.71, "along b": 1.7, "along c": 1.67}, "birefringence_at_long_wavelengths": 0.033, "birefringence_at_589_nm": 0.041, "abbe_number": 32, "onset_of_direct_absorption_at_1_per_μm_eV": 4.88, "onset_above_band_gap_eV": 0.27, "onset_of_direct_absorption_at_10_per_μm_eV": 4.92, "direct_absorption_at_589_nm_per_μm": 0, "efficiency_of_an_ideal_solar_cell_0.5_μm_thick_by_direct_absorption_percent": 0.0}, "ground_state": {"method": "r²SCAN+rVV10", "program": "dft", "energy_above_hull_meV_per_atom": 153, "magnetic_order": "none"}, "notes_on_the_results": {"notes": ["Every transition is moved up by 0.77 eV, which makes the least direct gap 4.88 eV, as in HSE06. The band gap in HSE06 is 4.61 eV, and without phonons nothing is absorbed between the two.", "The transition across r²SCAN+rVV10's least direct gap, at the zone-boundary point k = (0, 1, 0), is weak: its Kane energy 2|p|²/m is 0.94 eV, as a mean over polarisations (2.8 along a, 0.00 along b and 0.00 along c). The first transition at that point whose mean Kane energy is 1 eV or more lies 1.05 eV higher. But absorption is strong just above that gap, so the transition across the least direct gap doesn't describe the edge.", "The polarisations' onsets lie close together: their spread, from where one reaches 1 per μm to where all do, is 0.02 eV.", "Up to 12 eV, the mean ε₂, smoothed by 0.1 eV, has 6 peaks, of which the lowest in energy and the most prominent are 2.1 at 5.1 eV, 2.2 at 5.7 eV, 1.9 at 6.6 eV and 1.4 at 8.2 eV."]}, "run_times": {"this_property": ["HSE06 single point with band energies (66 atoms, 8 k-points, bands at 3 k-points): 45 s on 16 vCPUs (Intel Xeon).", "r²SCAN+rVV10 single point with independent-particle optics (66 atoms, 32 k-points, 235 bands, k·p interpolation between the k-points): 93 s on 16 vCPUs (Intel Xeon).", "r²SCAN+rVV10 single point with independent-particle optics (66 atoms, 32 k-points, 1 k-point for the optics, 96 empty bands): 49 s on 16 vCPUs (Intel Xeon).", "Together these used 50 vCPU-minutes."]}}